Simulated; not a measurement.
{"formula": "YPSe2S2", "space_group": "P-1", "property": "relaxed structure and formation energy", "method": {"name": "r²SCAN+rVV10", "program": "dft", "known_error": "On layered crystals in our tests, it missed measured formation enthalpies by 0.08 eV per atom and volumes by 1.9% on average. Its competing phases and elements may have used any of our builds. Put on one zero, their energies agreed within 0.13 meV per atom in nine of ten, but about one magnetic run in fifty ended in another state."}, "notes": ["A learned potential took the relaxation's first steps, and DFT finished it. No distortion of lower symmetry was looked for, except any that an order of spins or orbitals brings, so the crystal may be unstable against one.", "The hull is built from a list of measured and predicted phases of these elements, in the same method. Most of those were relaxed by a learned potential and then loosely by DFT, which in a few left the potential's cell as it was.", "In our tests the cohesive energies of 22 transition metals missed by 0.4 eV per atom on average, and a compound carries its elements' errors in proportion.", "A label such as Se1 counts that element's sites, in the structure's order.", "The formation energy is relative to hcp Y (ferromagnetic in r²SCAN+rVV10, unlike the real metal; the moments lower that metal by about 40 meV per Y atom), black P (measured enthalpies usually start from red P or else from white P, which lies higher), trigonal Se and orthorhombic S₈.", "Our list of phases has no other structure of this formula, so none was compared.", "The gap in r²SCAN+rVV10 is typically 20 to 30% too narrow, by our tests."], "values": {"formation_energy_eV_per_atom": -1.109, "energy_above_hull_meV_per_atom": 5, "cohesive_energy_eV_per_atom": 4.35, "band_gap_eV": 1.63, "gap_is_direct": false, "least_direct_gap_eV": 1.66, "density_g_per_cm3": 3.82, "volume_Å3_per_atom": 24.8, "magnetic_order": "none", "dimensions_of_bonding": 2, "is_polar": false, "nearest_neighbours_Å": {"P–S": 2.06, "P–Se": 2.15, "Y–S": 2.8}, "neighbours": {"Y": "4 S at 2.80 to 2.86 Å and 4 Se (3 at 2.84 to 3.16 and 1 at 3.77 Å) [1 more Se at 3.96 Å]", "P": "2 S at 2.06 Å and 2 Se at 2.15 and 2.23 Å", "Se1": "1 P at 2.23 Å and 3 Y (1 at 2.92, 1 at 3.16 and 1 at 3.77 Å)", "Se2": "1 P at 2.15 Å and 1 Y at 2.84 Å", "S1": "1 P at 2.06 Å and 2 Y at 2.80 and 2.82 Å", "S2": "1 P at 2.06 Å and 2 Y at 2.83 and 2.86 Å"}, "shortest_distances_of_other_pairs_Å": {"Y–P": 3.35}, "lowest_mixture_of_other_formulas": [{"formula": "YPS4", "space_group": "I4_1/acd", "share_of_atoms": 0.5, "formation_energy_eV_per_atom": -1.235, "structure_is_from": "the Materials Project"}, {"formula": "YPSe4", "space_group": "P2_1/c", "share_of_atoms": 0.5, "formation_energy_eV_per_atom": -0.992, "structure_is_by_analogy": true}], "energy_above_that_mixture_meV_per_atom": 5}, "structure": {"cell": {"a": 6.489, "b": 6.548, "c": 7.028, "alpha": 88.51, "beta": 87.02, "gamma": 86.55}, "sites": [["Y", "2i", 0.2037, 0.2248, 0.0611], ["P", "2i", 0.2966, 0.7519, 0.7941], ["Se", "2i", 0.3724, 0.7629, 0.0995], ["Se", "2i", 0.4293, 0.2584, 0.393], ["S", "2i", 0.0972, 0.0034, 0.746], ["S", "2i", 0.1081, 0.5135, 0.7616]], "relaxed_in": "r²SCAN+rVV10", "before_relaxation": {"source": "a calculated one from the Open Quantum Materials Database", "space_group": "P-1", "cell": {"a": 6.561, "b": 6.617, "c": 7.521, "alpha": 88.38, "beta": 86.97, "gamma": 85.23}, "sites": [["Y", "2i", 0.202, 0.2193, 0.0575], ["P", "2i", 0.2981, 0.7528, 0.8086], ["Se", "2i", 0.3751, 0.7685, 0.095], ["Se", "2i", 0.4276, 0.2597, 0.3681], ["S", "2i", 0.0952, 0.0039, 0.7607], ["S", "2i", 0.1139, 0.5164, 0.7792]]}}, "notes_on_the_results": {"notes": ["Through its 4 Se and 4 S, Y shares edges with 4 Y and 4 P, and corners with 2 Y. Through its 2 Se and 2 S, P shares edges with 4 Y.", "The strongest bonds, judged by their lengths, form layers, and the shortest contact between those is Se–S at 3.62 Å.", "No moments survive from a start with parallel spins.", "The band gap is indirect, from a point near k = (0.22, 0, 0.37) to a point near k = (0.09, 0.03, 0.3). At their nearest, the two edges' k-points lie 0.14 Å⁻¹ apart. The least direct gap lies at a point near k = (0.13, 0.03, 0.36). Here k is in the reciprocal axes of the conventional cell."]}, "run_times": {"relaxation_and_ground_state": ["The learned potential PET-MAD, first guess at the structure, which DFT may not use (12 atoms): 10 s on 4 vCPUs (Intel Xeon).", "r²SCAN+rVV10 single point (12 atoms, 36 k-points, spin-polarised): 8 s on 16 vCPUs (AMD EPYC).", "r²SCAN+rVV10 relaxation, 2 runs (12 atoms): 10 s (144 k-points, 2 steps) and 14 s (36 k-points, 9 steps) on 16 vCPUs (AMD EPYC).", "r²SCAN+rVV10 single point with band energies, 2 runs (12 atoms, 36 k-points): 6 s (bands at 59 k-points) and 14 s (bands at 129 k-points) on 16 vCPUs (AMD EPYC).", "r²SCAN+rVV10 single point with band energies (12 atoms, 36 k-points, bands at 15 k-points): 13 s on 4 vCPUs (AMD EPYC).", "Together these used 15 vCPU-minutes."]}}